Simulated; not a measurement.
{"series": "C on In in InP", "what_changes": "the dopant's concentration, and with it the shape of its ordered array", "about": "These values are gathered from the members' own records, and the series may have further members that aren't given here. A pair of members is compared in the methods that have both. The methods disagree on it if two put it in opposite orders, each by more than any stated margin, and it's otherwise too close to tell if one is within that margin. Signs are counted likewise. A percentage is null where the mean size is within the margin. Agreement between methods doesn't show that they're right.", "quantities": [{"quantity": "free electrons for each dopant, with holes negative", "methods_and_checks": ["Plane-wave PAW calculations in VASP 6.6.1 (our patched build) of ordered supercells with the undoped lattice, on r²SCAN's structures (with rVV10 in a layered host), with no spin–orbit coupling. Our own script unfolds their bands onto the host's."], "members": [{"member": "1.56% of the In sites (3.1×10²⁰ cm⁻³)", "note": "It lowers its site's symmetry to the point group 3m. Another site or form lies close, and the other methods might prefer it. In r²SCAN, TASK and LAK it has a moment. In r²SCAN, TASK and LAK a band edge isn't well defined.", "r²SCAN": 0.0, "TASK": 0.0, "LAK": 0.0}, {"member": "3.12% of the In sites (6.1×10²⁰ cm⁻³)", "note": "It lowers its site's symmetry to the point group 3m. Another site or form lies close, and the other methods might prefer it. In r²SCAN, TASK and LAK it has a moment. In LAK a band edge isn't well defined. In r²SCAN and TASK other states lie between the host's edges, so the cell's own gap is narrower.", "r²SCAN": 0.0, "TASK": 0.0, "LAK": 0.0}, {"member": "3.7% of the In sites (7.3×10²⁰ cm⁻³)", "note": "It lowers its site's symmetry to the point group 3m. Another site or form lies close, and the other methods might prefer it. In r²SCAN, TASK and LAK it has a moment. In r²SCAN, TASK and LAK a band edge isn't well defined.", "r²SCAN": 0.0, "TASK": 0.0, "LAK": 0.0}, {"member": "6.25% of the In sites (1.2×10²¹ cm⁻³)", "note": "It lowers its site's symmetry to the point group 3m. Another site or form lies close, and the other methods might prefer it. In HSE06, r²SCAN, TASK and LAK it has a moment. In HSE06, TASK and LAK a band edge isn't well defined. In r²SCAN other states lie between the host's edges, so the cell's own gap is narrower.", "HSE06": 0.0, "r²SCAN": 0.0, "TASK": 0.0, "LAK": 0.0}], "agreement": {"margin": 0.15, "all methods": {"on_each_member's_sign": {"agree": 0, "disagree": 0, "too_close_to_tell": 4}, "on_each_pair's_order": {"agree": 0, "disagree": 0, "too_close_to_tell": 6}}, "TASK against r²SCAN": {"on_each_member's_sign": {"agree": 0, "disagree": 0, "too_close_to_tell": 4}, "on_each_pair's_order": {"agree": 0, "disagree": 0, "too_close_to_tell": 6}, "mean_difference": 0.0, "mean_absolute_difference_as_percent_of_the_mean_size": null, "mean_absolute_difference_in_changes_between_members_as_percent_of_their_mean_size": null}, "LAK against r²SCAN": {"on_each_member's_sign": {"agree": 0, "disagree": 0, "too_close_to_tell": 4}, "on_each_pair's_order": {"agree": 0, "disagree": 0, "too_close_to_tell": 6}, "mean_difference": 0.0, "mean_absolute_difference_as_percent_of_the_mean_size": null, "mean_absolute_difference_in_changes_between_members_as_percent_of_their_mean_size": null}}}, {"quantity": "the gap between the cell's own filled and empty bands, at the undoped lattice, in eV", "methods_and_checks": ["Plane-wave PAW calculations in VASP 6.6.1 (our patched build) of ordered supercells with the undoped lattice, on r²SCAN's structures (with rVV10 in a layered host), with no spin–orbit coupling. Our own script unfolds their bands onto the host's. It's over the k-points that were run, and counts the dopant's own bands. It's negative where they overlap, and isn't given where the carriers are clearly free or a band is partly filled. "], "members": [{"member": "1.56% of the In sites (3.1×10²⁰ cm⁻³)", "note": "It lowers its site's symmetry to the point group 3m. Another site or form lies close, and the other methods might prefer it. In r²SCAN, TASK and LAK it has a moment. In r²SCAN, TASK and LAK a band edge isn't well defined.", "r²SCAN": 0.57, "TASK": 0.84, "LAK": 0.887}, {"member": "3.12% of the In sites (6.1×10²⁰ cm⁻³)", "note": "It lowers its site's symmetry to the point group 3m. Another site or form lies close, and the other methods might prefer it. In r²SCAN, TASK and LAK it has a moment. In LAK a band edge isn't well defined. In r²SCAN and TASK other states lie between the host's edges, so the cell's own gap is narrower.", "r²SCAN": 0.415, "TASK": 0.804, "LAK": 0.772}, {"member": "3.7% of the In sites (7.3×10²⁰ cm⁻³)", "note": "It lowers its site's symmetry to the point group 3m. Another site or form lies close, and the other methods might prefer it. In r²SCAN, TASK and LAK it has a moment. In r²SCAN, TASK and LAK a band edge isn't well defined.", "r²SCAN": 0.269, "TASK": 0.511, "LAK": 0.531}, {"member": "6.25% of the In sites (1.2×10²¹ cm⁻³)", "note": "It lowers its site's symmetry to the point group 3m. Another site or form lies close, and the other methods might prefer it. In HSE06, r²SCAN, TASK and LAK it has a moment. In HSE06, TASK and LAK a band edge isn't well defined. In r²SCAN other states lie between the host's edges, so the cell's own gap is narrower.", "HSE06": 0.448, "r²SCAN": 0.205, "TASK": 0.584, "LAK": 0.499}], "agreement": {"margin": 0.01, "all methods": {"on_each_member's_sign": {"agree": 4, "disagree": 0}, "on_each_pair's_order": {"agree": 5, "disagree": 1}}, "TASK against r²SCAN": {"on_each_member's_sign": {"agree": 4, "disagree": 0}, "on_each_pair's_order": {"agree": 5, "disagree": 1}, "mean_difference": 0.32, "mean_absolute_difference_as_percent_of_the_mean_size": 87.7, "mean_absolute_difference_in_changes_between_members_as_percent_of_their_mean_size": 44.3}, "LAK against r²SCAN": {"on_each_member's_sign": {"agree": 4, "disagree": 0}, "on_each_pair's_order": {"agree": 6, "disagree": 0}, "mean_difference": 0.308, "mean_absolute_difference_as_percent_of_the_mean_size": 84.3, "mean_absolute_difference_in_changes_between_members_as_percent_of_their_mean_size": 24.8}}}, {"quantity": "the change in the gap between the host's band edges, at the undoped lattice, in eV", "methods_and_checks": ["Plane-wave PAW calculations in VASP 6.6.1 (our patched build) of ordered supercells with the undoped lattice, on r²SCAN's structures (with rVV10 in a layered host), with no spin–orbit coupling. Our own script unfolds their bands onto the host's. None of these functionals has the carriers' dynamical screening, which narrows a real doped crystal's gap, and only the hybrid has part of their exchange. The gap's narrowing by carriers missed our check: for Si in β-Ga₂O₃ and Zn in GaAs, HSE06 gave only about 12% of that inferred from measurements, and the meta-GGAs about 5%. For 11 isovalent dopants in tetrahedral hosts and In₂O₃, HSE06's change of gap, with the lattice free, always had the measured sign, and a median error of 0.02 eV, or 18% (15 to 34% in the meta-GGAs). It missed our check on the differences between one host's dopants. The array's shape matters. For 147 dopants in two shapes of cell, scaled to one concentration, r²SCAN's change of gap differed by a median of 0.012 eV (28% of it), and for one in ten by over 0.04 eV, or more than its own size. The edges are the host's own, at Γ and at Γ, and each is the mean of any states that the dopant splits, at one k-point of the cell. Its own states, a split-off one or another valley may lie further into the gap."], "members": [{"member": "1.56% of the In sites (3.1×10²⁰ cm⁻³)", "note": "It lowers its site's symmetry to the point group 3m. Another site or form lies close, and the other methods might prefer it. In r²SCAN, TASK and LAK it has a moment. In r²SCAN, TASK and LAK a band edge isn't well defined."}, {"member": "3.12% of the In sites (6.1×10²⁰ cm⁻³)", "note": "It lowers its site's symmetry to the point group 3m. Another site or form lies close, and the other methods might prefer it. In r²SCAN, TASK and LAK it has a moment. In LAK a band edge isn't well defined. In r²SCAN and TASK other states lie between the host's edges, so the cell's own gap is narrower.", "r²SCAN": -0.308, "TASK": -0.442}, {"member": "3.7% of the In sites (7.3×10²⁰ cm⁻³)", "note": "It lowers its site's symmetry to the point group 3m. Another site or form lies close, and the other methods might prefer it. In r²SCAN, TASK and LAK it has a moment. In r²SCAN, TASK and LAK a band edge isn't well defined."}, {"member": "6.25% of the In sites (1.2×10²¹ cm⁻³)", "note": "It lowers its site's symmetry to the point group 3m. Another site or form lies close, and the other methods might prefer it. In HSE06, r²SCAN, TASK and LAK it has a moment. In HSE06, TASK and LAK a band edge isn't well defined. In r²SCAN other states lie between the host's edges, so the cell's own gap is narrower.", "r²SCAN": -0.424}]}, {"quantity": "the change in the gap once the lattice is free, in eV", "methods_and_checks": ["Plane-wave PAW calculations in VASP 6.6.1 (our patched build) of ordered supercells with the undoped lattice, on r²SCAN's structures (with rVV10 in a layered host), with no spin–orbit coupling. Our own script unfolds their bands onto the host's. None of these functionals has the carriers' dynamical screening, which narrows a real doped crystal's gap, and only the hybrid has part of their exchange. The gap's narrowing by carriers missed our check: for Si in β-Ga₂O₃ and Zn in GaAs, HSE06 gave only about 12% of that inferred from measurements, and the meta-GGAs about 5%. For 11 isovalent dopants in tetrahedral hosts and In₂O₃, HSE06's change of gap, with the lattice free, always had the measured sign, and a median error of 0.02 eV, or 18% (15 to 34% in the meta-GGAs). It missed our check on the differences between one host's dopants. The array's shape matters. For 147 dopants in two shapes of cell, scaled to one concentration, r²SCAN's change of gap differed by a median of 0.012 eV (28% of it), and for one in ten by over 0.04 eV, or more than its own size. The edges are the host's own, at Γ and at Γ, and each is the mean of any states that the dopant splits, at one k-point of the cell. Its own states, a split-off one or another valley may lie further into the gap. To that is added the undoped host's change of gap, in r²SCAN, under the strain that would free the doped cell."], "members": [{"member": "1.56% of the In sites (3.1×10²⁰ cm⁻³)", "note": "It lowers its site's symmetry to the point group 3m. Another site or form lies close, and the other methods might prefer it. In r²SCAN, TASK and LAK it has a moment. In r²SCAN, TASK and LAK a band edge isn't well defined."}, {"member": "3.12% of the In sites (6.1×10²⁰ cm⁻³)", "note": "It lowers its site's symmetry to the point group 3m. Another site or form lies close, and the other methods might prefer it. In r²SCAN, TASK and LAK it has a moment. In LAK a band edge isn't well defined. In r²SCAN and TASK other states lie between the host's edges, so the cell's own gap is narrower.", "r²SCAN": -0.208, "TASK": -0.343}, {"member": "3.7% of the In sites (7.3×10²⁰ cm⁻³)", "note": "It lowers its site's symmetry to the point group 3m. Another site or form lies close, and the other methods might prefer it. In r²SCAN, TASK and LAK it has a moment. In r²SCAN, TASK and LAK a band edge isn't well defined."}, {"member": "6.25% of the In sites (1.2×10²¹ cm⁻³)", "note": "It lowers its site's symmetry to the point group 3m. Another site or form lies close, and the other methods might prefer it. In HSE06, r²SCAN, TASK and LAK it has a moment. In HSE06, TASK and LAK a band edge isn't well defined. In r²SCAN other states lie between the host's edges, so the cell's own gap is narrower.", "r²SCAN": -0.224}]}, {"quantity": "the lattice's mean linear strain over the dopants' density, in Å³", "methods_and_checks": ["r²SCAN in VASP 6.6.1 (our patched build): the stress of an ordered supercell, relaxed at the undoped lattice, over the host's stiffness. Against measured lattices, for 17 dopants in Si, Ge, diamond, GaAs, GaSb and two oxides, the median error in the strain over the dopants' density was 0.25 Å³, or 9%, with every sign right, which passed our check. In those oxides, Nb's in SrTiO₃ was 1% too large, and Sn's in In₂O₃ 37% too small. It has no layered host."], "members": [{"member": "1.56% of the In sites (3.1×10²⁰ cm⁻³)", "note": "It lowers its site's symmetry to the point group 3m. Another site or form lies close, and the other methods might prefer it. In r²SCAN, TASK and LAK it has a moment. In r²SCAN, TASK and LAK a band edge isn't well defined.", "r²SCAN": -9.26}, {"member": "3.12% of the In sites (6.1×10²⁰ cm⁻³)", "note": "It lowers its site's symmetry to the point group 3m. Another site or form lies close, and the other methods might prefer it. In r²SCAN, TASK and LAK it has a moment. In LAK a band edge isn't well defined. In r²SCAN and TASK other states lie between the host's edges, so the cell's own gap is narrower.", "r²SCAN": -9.28}, {"member": "3.7% of the In sites (7.3×10²⁰ cm⁻³)", "note": "It lowers its site's symmetry to the point group 3m. Another site or form lies close, and the other methods might prefer it. In r²SCAN, TASK and LAK it has a moment. In r²SCAN, TASK and LAK a band edge isn't well defined.", "r²SCAN": -8.45}, {"member": "6.25% of the In sites (1.2×10²¹ cm⁻³)", "note": "It lowers its site's symmetry to the point group 3m. Another site or form lies close, and the other methods might prefer it. In HSE06, r²SCAN, TASK and LAK it has a moment. In HSE06, TASK and LAK a band edge isn't well defined. In r²SCAN other states lie between the host's edges, so the cell's own gap is narrower.", "r²SCAN": -9.32}]}]}